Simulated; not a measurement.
{"formula": "CuPdSe", "space_group": "C2/m", "property": "electric field gradients and quadrupole couplings", "method": {"name": "r²SCAN", "program": "dft", "known_error": "In our tests on 74 crystals, 83 quadrupole couplings of various elements lay typically 10% from the measured ones, and within 25% four times in five, though small ones can be far off."}, "notes": ["The gradients are for atoms at rest. Vzz is the tensor's principal value of largest size. A coupling is the size of eQVzz/h, for the isotope's tabulated quadrupole moment Q (Stone, IAEA, INDC(NDS)-0833, 2021)."], "caution": "Some of these results are doubtful; see the notes after them.", "values": {"sites": {"Cu": {"Vzz_1e21_V_per_m2": -0.66, "asymmetry": 0.12, "Vzz_axis": "at 79° to its shortest bond (to Se)", "isotope": "63Cu", "quadrupole_coupling_size_MHz": 3.52, "highest_NQR_line_MHz": 1.77}, "Pd": {"Vzz_1e21_V_per_m2": null}, "Se": {"Vzz_1e21_V_per_m2": 2.96, "asymmetry": 1.0}}}, "structure": {"cell": {"a": 8.673, "b": 3.723, "c": 6.251, "beta": 104.11}, "sites": [["Cu", "4i", 0.1251, 0, 0.424], ["Pd", "4i", 0.3996, 0, 0.2705], ["Se", "4i", 0.324, 0, 0.8084]], "relaxed_in": "r²SCAN", "starting_structure": "a calculated one from the Alexandria database"}, "ground_state": {"method": "r²SCAN", "program": "dft", "energy_above_hull_meV_per_atom": 108, "magnetic_order": "none"}, "notes_on_the_results": {"notes": ["In 10²¹ V/m², Vzz comes out as +1.33 (asymmetry 0.35) at Pd. That isn't given as a value, since it's what is left of large parts that cancel, on which our codes have disagreed.", "By Löwdin's projections, Cu's d orbitals hold 9.75 electrons, and dxy + dx²−y² − (dxz + dyz)/2 − dz² is −0.04, with z along the axis of Vzz. These counts move charge from anions to cations, so they compare only between sites with like neighbours, and to about 0.03 electron. A positive imbalance makes Vzz more positive, but uneven p orbitals, which aren't counted, often outweigh it.", "At Se, a coarser mesh of k-points may change the gradient by up to a quarter, or by 0.04 × 10²¹ V/m² where it is small.", "Where the asymmetry is near 1, Vzz's sign and axis say little."]}, "run_times": {"this_property": ["r²SCAN single point with electric field gradients, 2 runs (6 atoms): 20 s (4,224 k-points) and 21 s (1,920 k-points) on 16 vCPUs.", "r²SCAN single point (6 atoms, 972 k-points): 66 s on 4 vCPUs (Intel Xeon).", "Together these used 15 vCPU-minutes."]}}